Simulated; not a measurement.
{"formula": "MoMn2SnN", "space_group": "P4/mmm", "property": "magnetic ground state among collinear orders", "method": {"name": "r²SCAN", "program": "dft", "known_error": "On metals of V to Ni other than oxides and halides in our tests, it told rightly whether a magnet has a net moment or is an antiferromagnet in 82 of 96, made strong magnets' net moments 14% too large on average, and gave moments to 13 of 22 that have no magnetic order. Its competing phases and elements may have used any of our builds. Put on one zero, their energies agreed within 0.13 meV per atom in nine of ten, but about one magnetic run in fifty ended in another state."}, "notes": ["The moments are spins alone, and a site's is that within a sphere whose radius is about 0.4 of its atom's shortest bond.", "The values with spin–orbit coupling rest on a further run, with no atom moved and the spins started along c. All the others leave it out.", "Plain r²SCAN's moments in the antiferromagnetic metals that we tested were about right where the measured ones are large, but 1 to 2 μB too high where those are about 2 μB or less. Plain r²SCAN also gives moments, small or large, to many metals that have no magnetic order.", "r²SCAN's large moments on Mn made several metals' volumes over 5% too large in our tests."], "caution": "Some of these results are doubtful; see the notes after them.", "structure": {"cell": {"a": 4.07, "c": 4.137}, "sites": [["Mo", "1a", 0, 0, 0], ["Mn", "2e", 0, 0.5, 0.5], ["Sn", "1c", 0.5, 0.5, 0], ["N", "1b", 0, 0, 0.5]], "relaxed_in": "r²SCAN", "starting_structure": "a calculated one from the Alexandria database"}, "values": {"magnetic_order": "antiferromagnetic", "kind_of_order_is_decided_in_this_method": true, "net_moment_μB_per_formula_unit": 0.0, "site_moments_μB": {"Mn": [3.06, -3.06]}, "with_spin_orbit": {"sizes_of_spin_moments_μB": {"Mn": 3.05}}, "without_it_on_the_same_k_points": {"sizes_of_spin_moments_μB": {"Mn": 3.05}}, "list_of_orders": [{"order": "the ground state's order (spins opposed in all of the Mn–Mn pairs at 2.85 Å, none of the bridged Mn–Mn pairs at 4.03 Å and all of the Mn–Mn pairs at 4.23 Å)", "energy_meV_per_magnetic_atom": -41}, {"order": "spins opposed in all of the Mn–Mn pairs at 2.85 Å, none of the bridged Mn–Mn pairs at 4.03 Å and none of the Mn–Mn pairs at 4.23 Å", "energy_meV_per_magnetic_atom": -26}, {"order": "spins opposed in all of the Mn–Mn pairs at 2.85 Å, none of the bridged Mn–Mn pairs at 4.03 Å and half of the Mn–Mn pairs at 4.23 Å", "energy_meV_per_magnetic_atom": -23}, {"order": "spins opposed in half of the Mn–Mn pairs at 2.85 Å, all of the bridged Mn–Mn pairs at 4.03 Å and all of the Mn–Mn pairs at 4.23 Å", "energy_meV_per_magnetic_atom": -2.0}, {"order": "parallel spins on Mn with Mo opposed", "energy_meV_per_magnetic_atom": 0}]}, "ground_state": {"method": "r²SCAN", "program": "dft", "energy_above_hull_meV_per_atom": 68}, "notes_on_the_results": {"notes": ["By their coarse meshes of k-points, the list's energies can be several meV off.", "Spins are opposed in all of the Mn–Mn pairs at 2.88 Å and in none at 4.07 Å. The pairs that N bridges at over 140° are Mn–N–Mn at 4.07 Å (180°), all parallel.", "This is the lowest state found from 13 collinear starts. The list's distances and energies, per Mn, are from rougher runs with fewer k-points, on the structure relaxed from parallel spins. With the two compared states relaxed and with the full k-points, this state lies 57 meV per Mn below the state whose large Mn spins are parallel. The list leaves out further states, from −19.6 up."]}}